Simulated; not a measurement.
{"formula": "Sc3CrAl3Ge2", "space_group": "P-62m", "property": "altermagnetism and spin splitting", "method": {"name": "r²SCAN", "program": "dft", "known_error": "Its classing of a given order agreed with a second analysis for all 137 antiferromagnets in our tests, so it is as sure as the calculated order and structure."}, "notes": ["In the calculated order, spins are opposed in half of the Cr–Cr pairs at 4.08 Å. The real crystal's pattern can be another.", "The remaining notes are on the crystal's structure and ground state.", "r²SCAN puts the magnetic metals Cr, Fe and Co too low in energy beside many of their compounds, so one that has been made can seem unstable, most of all where that element is among its competing phases.", "A non-collinear magnetic order, of which none was calculated, may be lower.", "r²SCAN can give a metal moments that are too large, or that the real one lacks, and can choose the wrong order."], "caution": "The crystal's structure or ground state is in some doubt; see the notes after the results.", "structure": {"cell": {"a": 6.701, "c": 4.082}, "sites": [["Sc", "3f", 0.4165, 0, 0], ["Cr", "1a", 0, 0, 0], ["Al", "3g", 0.7585, 0, 0.5], ["Ge", "2d", "1/3", "2/3", 0.5]], "relaxed_in": "r²SCAN", "starting_structure": "a calculated one from the Alexandria database"}, "values": {"is_altermagnet": false, "largest_spin_moment_within_a_sphere_μB": 2.77}, "ground_state": {"method": "r²SCAN", "program": "dft", "energy_above_hull_meV_per_atom": 20, "magnetic_order": "antiferromagnetic"}, "notes_on_the_results": {"notes": ["It isn't an altermagnet, since a translation takes one spin's atoms to the other's, which makes the two spins' bands the same at every k-point. None of the orders that were searched is one.", "The remaining notes are on the crystal's structure and ground state.", "In its magnetic order, a distortion shifts atoms by up to 0.03 Å, which is averaged out in the structure that is given."]}}